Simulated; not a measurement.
{"formula": "Sr3AlAs3", "space_group": "Cmce", "property": "point defect", "of": {"defect": "As on Al's site"}, "method": {"name": "HSE06 supercell at one k-point, with the atoms held where r²SCAN+rVV10 left them after a search in PBEsol, and corrected for its size", "program": "VASP 6.6.1, with our DFT code for the band gap and the permittivities, and pydefect 0.10.1 for the correction"}, "notes": ["Charges from +2 to −2 were calculated, in a supercell of 56 atoms whose images lie 10.1 Å apart. There, at one mean-value k-point, away from Γ, VASP relaxed 19 defect structures with PBEsol, and then, with r²SCAN+rVV10, the best at each charge that the defect held. A relaxation stops, often at its first step in the second functional, once it is predicted to gain under 4 meV more in the first or 8 meV in the second, and that gain is counted. One that runs out of steps may have up to 50 meV left. The size correction (after Kumagai and Oba) uses a static permittivity of 14.7 to 16.5 by axis.", "Only the nearest neighbours are listed, so longer bonds may be left out.", "The remaining notes are on the crystal's structure and ground state.", "The gap in r²SCAN+rVV10 is typically 20 to 30% too narrow, by our tests."], "caution": "Some of these results are doubtful; see the notes after them.", "structure": {"cell": {"a": 19.129, "b": 6.564, "c": 12.688}, "sites": [["Sr", "8f", 0, 0.174, 0.1512], ["Sr", "16g", 0.1769, 0.1877, 0.8687], ["Al", "8d", 0.4153, 0, 0], ["As", "8f", 0, 0.2096, 0.3976], ["As", "16g", 0.1586, 0.2042, 0.6201]], "relaxed_in": "r²SCAN+rVV10", "starting_structure": "a measured one from the Crystallography Open Database"}, "values": {"host_band_gap_eV": 1.58, "stable_charges": [2, 1, 0, -1, -2], "transition_levels": [{"charges": "+2/+1", "above_valence_band_eV": 0.45, "below_conduction_band_eV": 1.14}, {"charges": "+1/0", "above_valence_band_eV": 0.69, "below_conduction_band_eV": 0.89}, {"charges": "0/-1", "above_valence_band_eV": 1.26, "below_conduction_band_eV": 0.32}, {"charges": "-1/-2", "above_valence_band_eV": 1.34, "below_conduction_band_eV": 0.25}]}, "ground_state": {"method": "r²SCAN+rVV10", "program": "our DFT code", "energy_above_hull_meV_per_atom": 0, "magnetic_order": "none"}, "notes_on_the_results": {"notes": ["VASP then ran HSE06 on five of the defect's structures and on the perfect cell, with the atoms held. Those are the states that were stable in r²SCAN or might become so, and the hybrid hasn't tested any other charge. The valence-band top is the perfect cell's highest level, moved by r²SCAN's step from its k-point to the true top, and the gap of 1.6 eV is HSE06's by our DFT code.", "As the Fermi level rises through the gap, the defect's charge goes from +2 to +1, then 0, then −1, then −2. (+2/+1) lies 0.45 eV above the valence-band top and 1.14 eV below the conduction-band bottom. (+1/0) lies 0.69 eV above the valence-band top and 0.89 eV below the conduction-band bottom. (0/−1) lies 1.26 eV above the valence-band top and 0.32 eV below the conduction-band bottom. (−1/−2) lies 1.34 eV above the valence-band top and 0.25 eV below the conduction-band bottom.", "Counting from the valence-band top, the study from r²SCAN+rVV10's energies, in the same gap, has (+2/+1) at 0.33 eV; (+1/0) at 0.61 eV; (0/−1) at 1.22 eV; (−1/−2) at 1.35 eV.", "At a charge of +2, it has 4 As at 2.43 to 2.47 Å, where Al had 4 As at 2.48 Å. At a charge of +1, with one unpaired electron and 77% of the atoms' spin on five As, it has 4 As at 2.49 to 2.56 Å, where Al had 4 As at 2.48 Å. At a charge of 0, it has 4 As at 2.54 to 2.65 Å, where Al had 4 As at 2.48 Å. At a charge of −1, with one unpaired electron and 39% of the atoms' spin on one As, it has 3 As at 2.52 to 2.69 Å and 2 Sr at 2.92 to 3.05 Å, where Al had 4 As at 2.48 Å and 1 Sr at 3.18 Å (of which 1 As is now 3.18 Å away), and lies 0.4 Å off the site. At a charge of −2, it has 3 As at 2.57 to 2.69 Å and 2 Sr at 2.80 to 3.10 Å, where Al had 4 As at 2.48 Å and 1 Sr at 3.18 Å (of which 1 As is now 3.57 Å away), and lies 0.8 Å off the site.", "That near the conduction-band bottom, and at so high a charge, (−1/−2) may not lie in the gap at all, given the error of the correction for the cell's size.", "The charges +1 and −1 are stable by 0.12 eV at most, which is within this method's error, so they may not all be stable.", "The remaining notes are on the crystal's structure and ground state.", "Learned potentials relaxed some other structures of this formula and put them higher, and DFT didn't calculate them, so one may still be lower."], "on_the_method": {"known_error": "This sort of defect wasn't checked systematically, but donors' levels deeper than 0.1 eV were 0.3 eV from measured ones on average, and anion vacancies' 0.5 eV."}}, "run_times": {"this_property": ["Our DFT code, r²SCAN single point (28 atoms, 12 k-points): 18 s on 4 vCPUs (AMD EPYC).", "Our DFT code, r²SCAN single point (28 atoms, 48 k-points): 16 s on 16 vCPUs (AMD EPYC).", "Our DFT code, r²SCAN single point with band energies (28 atoms, 12 k-points, bands at 31 k-points): 17 s on 16 vCPUs (AMD EPYC).", "Our DFT code, r²SCAN single point with band energies (28 atoms, 12 k-points, bands at 4 k-points): 22 s on 4 vCPUs (AMD EPYC).", "Our DFT code, HSE06 single point (28 atoms, 12 k-points): 2.5 min on 32 vCPUs (AMD EPYC).", "Our DFT code, r²SCAN single point with band energies (28 atoms, 45 k-points, bands at 4 k-points): 46 s on 4 vCPUs (Intel Xeon 6975P-C).", "Our DFT code, r²SCAN DFPT Γ-point phonons, permittivity and Born charges with their ground state (28 atoms, 45 k-points, further k-points of its own for the field's response): 18 min on 16 vCPUs (AMD EPYC).", "pydefect, finite-size charge corrections, 22 runs: 2 to 3 s each on 4 vCPUs, summing to 53 s.", "Its runs, timed or not, include those on the perfect crystal, and the semilocal search for the defect's structures."]}}